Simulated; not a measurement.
{"formula": "Na2Ni3O6", "space_group": "P-1", "property": "a calculation that gave no result", "of": {"calculation": "magnetocrystalline anisotropy", "settings": {"functional": "r2SCAN", "self-consistent": false}}, "method": {"name": "magnetocrystalline anisotropy, for the crystal as relaxed in r²SCAN+U (U = 2.4 eV on Ni)", "program": "dft"}, "notes": ["The remaining notes are on the crystal's structure and ground state.", "r²SCAN+U can choose the wrong magnetic order, or give one to a crystal that really has none."], "caution": "The crystal's structure or ground state is in some doubt; see the notes after the results.", "structure": {"cell": {"a": 4.904, "b": 4.908, "c": 5.603, "alpha": 81.61, "beta": 73.6, "gamma": 62.41}, "sites": [["Na", "2i", 0.1683, 0.6719, 0.5015], ["Ni", "1a", 0, 0, 0], ["Ni", "2i", 0.3349, 0.3325, 0.9996], ["O", "2i", 0.0604, 0.3353, 0.8159], ["O", "2i", 0.2637, 0.0068, 0.1828], ["O", "2i", 0.4135, 0.6449, 0.8105]], "relaxed_in": "r²SCAN+U (U = 2.4 eV on Ni)", "starting_structure": "a calculated one from the Alexandria database"}, "ground_state": {"method": "r²SCAN+U", "program": "dft", "energy_above_hull_meV_per_atom": 21, "magnetic_order": "ferromagnetic", "kind_of_order_is_decided_in_this_method": false}, "notes_on_the_results": {"notes": ["The anisotropy is not settled, since the spins' response to spin–orbit coupling could not be solved.", "The remaining notes are on the crystal's structure and ground state.", "Another structure of this formula, one built by analogy with a form of Li₂Ni₃O₆, in space group C2/m, lies 21 meV per atom below the crystal.", "The magnetic order is undecided, since the lowest states are too close to rank with confidence.", "The crystal comes out as a metal with its U, which suits insulators: a U favours moments, and an order of charges or orbitals that would open a gap can be missed."]}, "run_times": {"this_calculation": ["r²SCAN single point with force-theorem magnetic anisotropy, stopped by an error (11 atoms, 384 k-points, spin-polarised): 83 s on 16 vCPUs (Intel Xeon)."]}}